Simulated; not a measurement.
{"property": "migration barrier, by several methods", "host": "ZrSiO4", "host_structure": "zircon-type", "defect": "interstitial Li", "charge": 1, "unpaired_electrons": 0, "definition": "The highest point of the lowest path that was found on which the guest can travel without end in at least one direction, counted from the defect's lowest form (a form is a relaxed local minimum), at a fixed charge and spin. As for diffusion in equilibrium, the path needn't pass through that form, though a guest that starts there has to get out of it first. The guest may take a host atom's site while that atom stays beside it (within 3.3 Å for the lowest form, unless the path has a lower one, and about 4.7 Å on the way, or 0.3 Å more in the larger cell). It leaves out the energy to form the defect, and any trapping at others. That path is r²SCAN's, for travel along [0 0 1]. Only this charge was tried. It needn't be the stable one at a given Fermi level.", "in_every_method": "The structures are r²SCAN's, in fixed supercells on the host's r²SCAN lattice, and the other methods' values are at those. A method shares the doubts of those that it builds on. There is no zero-point, thermal or spin–orbit term, and the two functionals have no added dispersion term. The values are for supercells with no spin polarisation, and a state with opposite moments on two parts of the defect can be lower. A charged cell has a uniform background, and no correction, which would nearly cancel in a barrier.", "check_against_measurements": "The only measured barriers of interstitials in oxides were of H, Li and He in TiO₂, SnO₂ and In₂O₃. The methods agreed far better with each other than with those. The search can miss a lower form or path, which no later method would mend, and a measured barrier can include trapping or be along a harder direction.", "methods": [{"method": "r²SCAN", "program": "dft", "how": "Plane-wave PAW DFT, on the host's r²SCAN lattice, with the supercell fixed and all atoms free. Forms were relaxed from many starts and joined by climbing-image elastic bands, in r²SCAN at 420 eV, in 96 sites with one mean-value k-point. The search then went on from its low forms and hops in 324 sites with the Γ point. In all it took 60 relaxations and 27 bands in r²SCAN. r²SCAN's barrier is from single points on the deciding structures, at 520 eV with one mean-value k-point. Those runs were made earlier, and aren't among the times below.", "known_error": "It missed 5 measured barriers in oxides by 0.42 eV on average (at worst 1.16 too low).", "barrier_eV": 0.07}, {"method": "HSE06", "program": "dft", "how": "r²SCAN's value, plus the change from r²SCAN to HSE06 in self-consistent single points, in 96 sites at 520 eV with one mean-value k-point.", "known_error": "It missed 5 measured barriers in oxides by 0.44 eV on average (at worst 1.17 too low).", "barrier_eV": 0.09}, {"method": "RPA+ on r²SCAN's orbitals", "program": "dft", "how": "r²SCAN's value, plus the change from r²SCAN to exact exchange with random-phase correlation and a local short-range correction, evaluated once on r²SCAN's orbitals. That is for the whole cell of 96 sites at 500 eV, without the cores' correlation, at the one k-point (½, ½, 0).", "known_error": "It missed 5 measured barriers in oxides by 0.47 eV on average (at worst 1.16 too low). Another k-point moved its change by up to 0.24 eV in a test with a small gap, and by 0.03 or less in four others.", "barrier_eV": 0.07, "each_run_with_its_scf": ["18.9 minutes on 32 vCPUs, with 24 GiB", "18.7 minutes on 32 vCPUs, with 24 GiB"]}, {"method": "RPA+ on HSE06's orbitals", "program": "dft", "how": "HSE06's value, plus the change from HSE06 to exact exchange with random-phase correlation and a local short-range correction, evaluated once on HSE06's orbitals. That is for the whole cell of 96 sites at 500 eV, without the cores' correlation, at the one k-point (½, ½, 0).", "known_error": "It missed 5 measured barriers in oxides by 0.47 eV on average (at worst 1.16 too low). Other k-points moved its change by up to 0.05 eV in five hops in Si and Ge.", "barrier_eV": 0.07, "each_run_with_its_scf": ["26.4 minutes on 32 vCPUs, with 35 GiB", "23.1 minutes on 32 vCPUs, with 35 GiB"]}, {"method": "CCSD(T) embedded in RPA+", "program": "dft", "how": "The value in RPA+ on HSE06's orbitals, plus the change when coupled cluster with singles, doubles and perturbative triples replaces it for 50 electrons on and around 1 Li, 6 O and 2 Si, in the same cell and at the same k-point. It keeps about 8 to 11 virtual natural orbitals for each occupied one, with an MP2 correction for more. The rest of the crystal stays in RPA+.", "known_error": "It missed 5 measured barriers in oxides by 0.46 eV on average (at worst 1.13 too low). A larger region or more virtual orbitals moved it by up to 0.03 eV in five simple closed-shell hops.", "barrier_eV": 0.08, "each_run_with_its_scf_and_rpa": ["55.7 minutes on 32 vCPUs, with 35 GiB", "48.1 minutes on 32 vCPUs, with 35 GiB"]}], "warnings_in_those_runs": {"correlation_precision": "With these settings, the correlated method runs partly below double precision."}, "structures": {"about": "r²SCAN's places in the smaller cell, in Å, of the atoms near the change, at the minimum and then at the saddle, where like atoms are paired by nearness. The saddle needn't lie beside the minimum, so the arrows needn't show a single hop, and an atom's periodic image may be nearer to the guest than the place that is shown. A star marks CCSD(T)'s region.", "unit_cell_ang": [[6.624, 0.0, 0.0], [0.0, 6.624, 0.0], [0.0, 0.0, 5.988]], "supercell_ang": [[-6.624, 6.624, 5.988], [6.624, -6.624, 5.988], [6.624, 6.624, -5.988]], "atoms": ["Li* 0.00 0.00 0.00 → -0.11 0.03 -0.74", "O* 1.53 -0.34 -1.00 → 1.63 -0.33 -1.05", "O* -1.74 -0.31 -0.43 → -1.85 -0.33 -0.43", "O* 0.31 1.74 0.45 → 0.31 1.64 0.41", "O* 0.35 -1.52 1.02 → 0.32 -1.47 0.98", "O* -0.55 1.75 -1.88 → -0.53 1.64 -1.88", "Si* 1.64 -1.63 0.01 → 1.62 -1.59 0.01", "O* -0.54 -1.55 -2.54 → -0.54 -1.47 -2.46", "Si* -1.78 -1.55 -1.49 → -1.84 -1.59 -1.49", "Zr -1.86 1.87 0.01 → -1.86 1.84 0.05", "Zr 1.58 1.81 -1.51 → 1.64 1.84 -1.52", "O -1.75 0.55 1.91 → -1.79 0.56 1.92", "Si 1.55 1.78 1.51 → 1.53 1.75 1.49", "Zr -1.81 -1.58 1.53 → -1.79 -1.55 1.52", "O 1.56 0.54 2.56 → 1.57 0.53 2.57", "O 1.55 0.55 -3.39 → 1.57 0.56 -3.40", "Zr 1.55 -1.56 -3.00 → 1.57 -1.55 -2.99", "Si -1.75 1.76 -2.98 → -1.75 1.75 -2.97", "O 1.61 -2.80 -1.09 → 1.59 -2.78 -1.07", "O -1.79 -2.75 -0.40 → -1.81 -2.78 -0.40"]}, "run_times": ["r²SCAN single point, in the DFT code, 2 runs (97 atoms): 10 to 11 s each on 16 vCPUs (AMD EPYC).", "HSE06 single point, in the DFT code, 2 runs (97 atoms): 44 to 46 s each on 16 vCPUs (AMD EPYC).", "RPA+ single point on r²SCAN's orbitals, in the DFT code, 2 runs (97 atoms): 1,124 to 1,135 s each on 32 vCPUs (AMD EPYC).", "RPA+ single point on HSE06's orbitals, in the DFT code, 2 runs (97 atoms): 1,389 to 1,586 s each on 32 vCPUs (AMD EPYC).", "CCSD(T) within RPA+ single point on HSE06's orbitals, in the DFT code, 2 runs (97 atoms): 2,888 to 3,341 s each on 32 vCPUs (AMD EPYC)."]}